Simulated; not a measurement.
{"formula": "TiTaO4", "space_group": "Cmmm", "property": "surface energy and work function", "of": {"face": "(1 0 0)", "termination": "O, with TiTaO2 at 1.30 Å beneath it as cut"}, "method": {"name": "r²SCAN on a slab", "program": "dft", "known_error": "In our r²SCAN tests on four faces of Fe and Ni, work functions were 0.25 to 1.0 eV too low, and Fe's mean surface energy matched measurement; other magnets' are untested."}, "notes": ["The slab was started in the crystal's magnetic order, and no other was tried at the face.", "The surface stress is rough: in our test on one face of a metal, it went from 0.8 to 1.9 N/m with the mesh and the thickness.", "The moments are sizes, for each element's outermost atoms, however deep those lie. Each is within a sphere whose radius is about 0.4 of its atom's shortest bond, so a change in that bond at the face changes the value by that alone.", "The cut breaks 9.8 Ta–O (1.99 Å) bonds per nm², for the two new faces together.", "The slab's atoms weren't shaken in DFT, so any distortion that orders the orbitals at the face may have been missed. In our tests with a U on six faces whose ions have a choice of orbitals, shaking lowered two surface energies, by 12 and 23%.", "The slab is bare and stoichiometric. A learned potential (PET-OMat) chose its cut and starting positions, from which r²SCAN relaxed it. A reconstruction may have been missed, and no other thickness was tried.", "The values leave out spin–orbit coupling.", "The remaining notes are on the crystal's structure and ground state.", "Without a U, r²SCAN can turn an insulating oxide or halide with moments into a metal.", "r²SCAN can give a metal moments that are too large, or that the real one lacks, and can choose the wrong order."], "caution": "Some of these results are doubtful; see the notes after them.", "values": {"surface_energy_J_per_m2": 1.09, "work_function_eV": 4.36, "tensile_surface_stress_averaged_over_directions_N_per_m": 3.9, "outer_atoms_move_out_from_slab_middle_A": {"O": 0.06}, "moment_within_spheres_of_topmost_atoms_μB": {"Ti": 0.19}, "their_moment_within_spheres_in_the_crystal_μB": {"Ti": 0.49}}, "structure": {"cell": {"a": 6.589, "b": 6.741, "c": 3.033}, "sites": [["Ti", "2a", 0, 0, 0], ["Ta", "2c", 0.5, 0, 0.5], ["O", "4h", 0.1976, 0, 0.5], ["O", "4i", 0, 0.3042, 0]], "relaxed_in": "r²SCAN", "starting_structure": "a calculated one from the Alexandria database", "slab": {"atoms": 24, "thickness_A": 13.2, "surface_cell": {"a": 3.03, "b": 6.74, "gamma": 90.0}}}, "ground_state": {"method": "r²SCAN", "program": "dft", "energy_above_hull_meV_per_atom": 30, "magnetic_order": "ferromagnetic"}, "notes_on_the_results": {"notes": ["In r²SCAN+U (U = 1.4 eV on Ti) the crystal has a gap of 0.24 eV. Here it's relaxed and cut without the U, which our slabs keep only for closed shells, or for magnets with a clear gap. The slab's d or f electrons may still have settled in other orbitals than the crystal's, which isn't checked directly.", "The remaining notes are on the crystal's structure and ground state.", "The crystal lies 30 meV per atom above another structure of this formula, one from the Materials Project in space group I4_1md."]}, "run_times": {"this_property": ["The learned potential PET-OMat, first guess at the structure, which DFT may not use (6 atoms): 7 s on 4 vCPUs (Intel Xeon).", "The learned potential PET-OMat, screening and relaxations of candidate slabs, 3 runs (at most 96 atoms): from 50 s (1 face) to 5.5 min (13 faces) on 16 vCPUs (AMD EPYC), summing to 7.2 min.", "r²SCAN relaxation in a fixed cell, 3 runs (spin-polarised, cell with vacuum): from 50 s (24 atoms, 72 k-points, 7 steps) to 1.8 min (24 atoms, 72 k-points, 10 steps) on 16 vCPUs (AMD EPYC), summing to 3.5 min.", "r²SCAN single point, 6 runs (spin-polarised): from 18 s (6 atoms, 3,024 k-points) to 61 s (18 atoms, 216 k-points, cell with vacuum) on 16 vCPUs (AMD EPYC), summing to 3.5 min.", "Together these used 3.8 vCPU-hours.", "These runs were for 3 cuts of its faces together."]}}